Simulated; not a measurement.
{"formula": "Cs4GeSb2Cl12", "space_group": "R-3m", "property": "Mössbauer parameters", "of": {"nucleus": "121Sb"}, "method": {"name": "r²SCAN+rVV10", "program": "dft", "known_error": "In our tests its isomer shifts missed 16 measured ones by 0.5 mm/s on average, and its quadrupole couplings missed 83 measured ones of various elements, three of them Sb's, by 10% in the median."}, "notes": ["The parameters are for atoms at rest. Velocities are for the γ ray of 37.13 keV. The coupling is eQVzz, for the ground level's tabulated quadrupole moment Q of −543 mb (Stone, IAEA, INDC(NDS)-0833, 2021).", "The isomer shift is against InSb, from the density at the nucleus by a straight line that is fitted to the measured shifts of 16 sites. In our tests that line put InSb itself at +0.47 mm/s, and not at zero. How well it ranks similar crystals hasn't been tested.", "Spin–orbit coupling is left out, which can move the gradients at and beside Sb. In our tests it moved some heavy elements' by next to nothing, and Bi's in Bi₂Se₃ by over half.", "The remaining notes are on the crystal's structure and ground state.", "The gap of a halide in r²SCAN+rVV10 is typically 25 to 35% too narrow, by our tests.", "With spin–orbit coupling a gap in r²SCAN+rVV10 is usually too narrow, so it needn't be nearer the real one than the gap without."], "structure": {"cell": {"a": 7.492, "c": 36.669}, "sites": [["Cs", "6c", 0, 0, 0.1245], ["Cs", "6c", 0, 0, 0.3754], ["Ge", "3a", 0, 0, 0], ["Sb", "6c", 0, 0, 0.2451], ["Cl", "18h", 0.161, 0.839, 0.2074], ["Cl", "18h", 0.1623, 0.8377, 0.9586]], "relaxed_in": "r²SCAN+rVV10", "starting_structure": "a guess, made by putting other elements into another crystal's structure, and relaxing or resizing it with learned potentials"}, "values": {"sites": {"Sb": {"isomer_shift_mm_per_s": -9.25, "quadrupole_coupling_mm_per_s": 2.89, "Vzz_1e21_V_per_m2": -6.59, "asymmetry": 0, "Vzz_axis": "along c"}}}, "ground_state": {"method": "r²SCAN+rVV10", "program": "dft", "energy_above_hull_meV_per_atom": 2, "magnetic_order": "none"}, "notes_on_the_results": {"notes": ["By Löwdin's projections, Sb's valence shell holds 1.91 s and 2.00 p electrons, of which the p orbital along the axis of Vzz holds 0.70 electrons, and the two across it 0.65 each on average. These counts move charge from anions to cations, so they compare only between sites with like neighbours, and to about 0.03 electron. In our tests an imbalance of under 0.2 electron followed the gradient poorly. In a few test crystals an s electron was worth about −19 mm/s of shift, and a p electron +1."]}, "run_times": {"this_property": ["r²SCAN+rVV10 single point with electric field gradients (19 atoms, 64 k-points): 54 s on 4 vCPUs (Intel Xeon).", "r²SCAN+rVV10 single point (19 atoms, 64 k-points): 54 s on 4 vCPUs (Intel Xeon).", "Together these used 7.2 vCPU-minutes."]}}